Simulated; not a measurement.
{"formula": "InAlP2S8", "space_group": "P222", "property": "relaxed structure and formation energy", "method": {"name": "r²SCAN+rVV10", "program": "dft", "known_error": "On crystals of molecules or chains in our tests, it missed measured formation enthalpies by 0.07 eV per atom and volumes by 3% on average. Its competing phases and elements may have used one too. Put on one zero, their energies agreed within 0.13 meV per atom in nine of ten, but about one magnetic run in fifty ended in another state."}, "notes": ["A learned potential took the relaxation's first steps, and DFT finished it. No distortion of lower symmetry was looked for, except any that an order of spins or orbitals brings, so the crystal may be unstable against one.", "The hull is built from a list of measured and predicted phases of these elements, in the same method. Most of those were relaxed by a learned potential and then loosely by DFT, which in a few left the potential's cell as it was.", "A label such as P1 counts that element's sites, in the structure's order.", "The formation energy is relative to fcc In, fcc Al, black P (measured enthalpies usually start from red P or else from white P, which lies higher) and orthorhombic S₈.", "Our list of phases has no other structure of this formula, so none was compared.", "The gap in r²SCAN+rVV10 is typically 20 to 30% too narrow, by our tests."], "caution": "Some of these results are doubtful; see the notes after them.", "structure": {"cell": {"a": 5.658, "b": 6.095, "c": 9.413}, "sites": [["In", "1a", 0, 0, 0], ["Al", "1g", 0, 0.5, 0.5], ["P", "1c", 0, 0.5, 0], ["P", "1h", 0.5, 0.5, 0.5], ["S", "4u", 0.2125, 0.2977, 0.122], ["S", "4u", 0.276, 0.3012, 0.6146]], "relaxed_in": "r²SCAN+rVV10", "before_relaxation": {"source": "a calculated one, made by putting other elements into a structure from the Materials Project or the Crystallography Open Database and relaxing it with the learned potential PET-OMat", "space_group": "P222", "cell": {"a": 5.734, "b": 6.208, "c": 10.614}, "sites": [["In", "1a", 0, 0, 0], ["Al", "1g", 0, 0.5, 0.5], ["P", "1c", 0, 0.5, 0], ["P", "1h", 0.5, 0.5, 0.5], ["S", "4u", 0.2036, 0.3002, 0.1115], ["S", "4u", 0.2765, 0.3116, 0.6065]]}}, "values": {"formation_energy_eV_per_atom": -0.525, "energy_above_hull_meV_per_atom": 67, "cohesive_energy_eV_per_atom": 3.7, "band_gap_eV": 2.82, "gap_is_direct": true, "least_direct_gap_eV": 2.82, "density_g_per_cm3": 2.35, "volume_Å3_per_atom": 27.05, "magnetic_order": "none", "dimensions_of_bonding": 1, "is_polar": false, "nearest_neighbours_Å": {"P–S": 2.06, "Al–S": 2.25, "In–S": 2.46}, "neighbours": {"In": "4 S at 2.46 Å [InS₄, with angles of 85, 122 and 124°]", "Al": "4 S at 2.25 Å [AlS₄ tetrahedron, angles 92 to 123°]", "P1": "4 S at 2.07 Å", "P2": "4 S at 2.06 Å", "S1": "1 P at 2.07 Å and 1 In at 2.46 Å (P–S–In 84°)", "S2": "1 P at 2.06 Å and 1 Al at 2.25 Å (P–S–Al 82°)"}, "lowest_mixture_of_other_formulas": [{"formula": "In4(P2S6)3", "space_group": "P2_1/c", "share_of_atoms": 0.583, "formation_energy_eV_per_atom": -0.495, "structure_is_from": "the Materials Project"}, {"formula": "AlPS4", "space_group": "P-42c", "share_of_atoms": 0.25, "formation_energy_eV_per_atom": -0.687, "structure_is_from": "the Materials Project"}, {"formula": "Al2S3", "space_group": "I4_1/amd", "share_of_atoms": 0.104, "formation_energy_eV_per_atom": -1.26, "structure_is_from": "the Materials Project"}, {"formula": "S", "share_of_atoms": 0.062}], "energy_above_that_mixture_meV_per_atom": 67}, "notes_on_the_results": {"notes": ["In a separate calculation of its elastic constants at 0 K, a strain lowered the structure's energy, so it came out mechanically unstable. These values are for it undistorted.", "Through its 4 S, In shares edges with 2 P. Through its 4 S, Al shares edges with 2 P. Through its 4 S, P1 shares edges with 2 In. Through its 4 S, P2 shares edges with 2 Al.", "The strongest bonds, judged by their lengths, form chains, and the shortest contact between those is S–S at 3.50 Å.", "No moments survive from a start with parallel spins.", "The band gap is direct, at the zone-boundary point k = (0, 0.5, 0). Here k is in the reciprocal axes of the conventional cell."]}, "run_times": {"relaxation_and_ground_state": ["r²SCAN+rVV10 single point (12 atoms, 36 k-points, spin-polarised): 32 s on 4 vCPUs (AMD EPYC).", "r²SCAN+rVV10 relaxation, 3 runs (12 atoms): from 7 s (36 k-points, 2 steps) to 12 s (36 k-points, 7 steps) on 16 vCPUs (AMD EPYC), summing to 30 s.", "r²SCAN+rVV10 single point with band energies (12 atoms, 36 k-points, bands at 72 k-points): 12 s on 16 vCPUs (AMD EPYC).", "r²SCAN+rVV10 single point with band energies, 2 runs (12 atoms, 36 k-points): 13 s (bands at 7 k-points) and 18 s (bands at 23 k-points) on 4 vCPUs (AMD EPYC).", "Together these used 15 vCPU-minutes."]}}